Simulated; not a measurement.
{"subject": "A step of wet etching: the Si–H bond of SiH(GeH₃)₂–H, attacked in water by peracetic acid, as an oxidant, with 3 further water molecules", "context": "The cluster is a free molecule that stands for one site of SiGe, with no lattice to hold it. The etchant is met in mixtures of HF, H₂O₂ and acetic acid. Clusters and etchants are crossed systematically, so this needn't be a workable etch, and one step's rate isn't a film's etch rate.", "cluster_smiles": "[GeH3][SiH:1]([GeH3])[H:2]", "etchant_smiles": "[OH:3][O:4]C(C)=O", "numbered_atoms": "1 is the centre, 2 leaves it, and 3 or an atom like it attacks, and parts from 4. Protons on N, O, S and halogens are free to move, so the names are of the starting forms.", "total_charge": 0, "method": {"search": "A learned potential (OrbMol-v2), with a correction for the solvent that we fitted to DFT, searched at random for the complexes, intermediates and saddles, with protons passing directly or by way of the other molecules. It kept only paths on which the named etchant breaks the named bond, though a water may bind the centre too, and which leave the cluster's other bonds whole. So an attack by another of the molecules, on another bond or on a capping group may be faster. Most of that search ran on a quicker network that we taught to copy the potential, which then refined the lowest. A further search sought only a 1,2-shift, in which the oxidant's O binds one end of the bond, and the other end moves on to it as the oxidant splits. All structures are closed shells, so no path by way of radicals, or of the solid's own electrons and holes, was searched.", "structures_and_vibrations": "B3LYP-D4 in PySCF, in a C-PCM continuum of water with SMD's radii (but at least 2 Å for metals), then converged the lowest candidates, followed each saddle downhill to both its ends by relaxations in short steps, and gave the vibrations, by differences of its forces. Its basis is def2-SVP on H to F, and def2-TZVP on heavier atoms without the main groups' f functions, with diffuse functions on N, chalcogens and halogens. Every structure, vibration and energy here is from DFT or beyond. ", "energies": "Final energies are single points by PySCF, in the def2-TZVPD basis with density fitting, in SMD's continuum of water at 25 °C, with SMD18's radii for Br and I and at least 2 Å for each metal. Elements past Kr have def2's scalar-relativistic core potentials, and there is no other relativity, no spin–orbit coupling and no counterpoise correction. The second continuum is C-PCM, with 1.2 times the van der Waals radii (1.32 Å for H, and at least 2.4 Å for metals) and no surface tensions. The values in a vacuum are on the same structures. There most ions with two or more negative charges don't bind their last electrons, which only the basis holds in. CCSD(T) is a composite estimate of its basis limit in a vacuum, with ωB97M-V's solvation energy added: Hartree–Fock in quadruple zeta, MP2's correlation extrapolated from triple and quadruple zeta (both by PySCF), and Psi4's DLPNO-CCSD(T) less its local MP2 in triple zeta, with its normal cut-offs, but for a tight one on pairs and looser ones on triples. The bases are jun-cc-pV(n+d)Z for H, B to F and Al to Cl, cc-pwCVnZ for the d block, and aug-cc-pwCVnZ less its highest diffuse shell for the heavier p block, with core potentials from Cu on. The d block's outer cores and the heavier p block's d shells are correlated, and other cores are frozen. On 14 small reactions of ours, the local approximation was 0.014 eV (0.6% of their mean size) from canonical CCSD(T) on average, and at most 0.04 eV (3%), and bound every complex a little too weakly.", "charges_and_bond_orders": "Charges, Wiberg's bond orders (both in intrinsic atomic orbitals) and frontier levels are ωB97M-V's in SMD. Atoms are numbered by their lines in that point's own structure, and angles are in degrees.", "free_energies": "A free energy adds to each method's energy the zero-point and thermal terms of a rigid rotor and harmonic oscillator, with Grimme's free-rotor entropy for soft modes, at 1 mol/L. Each state is the lowest arrangement that was found for it, with no symmetry number or entropy of conformers, so values are for one bond. Changes of conformer and of hydrogen bonds, the moves of protons away from an intermediate's centre or within the reactants' and products' complexes, and a metal's uptake of water are all taken to be fast.", "barriers_and_rates": "The barrier is the largest rise in free energy along the path, from the separate reactants, their complex, or any intermediate that is reached before that rise's top. B3LYP-D4, with estimated thermal terms, judges which minima off the path are so reached. But where such a minimum seemed deep enough to raise the barrier, and its way in lay within about 30 kJ/mol of that top, ωB97M-V at 25 °C settles it for all methods. Every method's barrier is along the path that is lowest by ωB97M-V, which needn't be its own lowest. Rates are Eyring's, with no tunnelling or recrossing. The continuum is that of pure water at 25 °C at every temperature, which is a rough stand-in for a hot or concentrated bath, and its own entropy is counted in the energy. Bringing molecules together costs a gas's entropy here, so a barrier from the separate reactants probably grows too fast with temperature, by roughly 15 kJ/mol in 100 K, and these rates give no reliable activation energy."}, "known_errors": "These calculations missed their check against measurements, in every method. On 31 measured rates of molecules in water, ωB97M-V's barriers are 13 kJ/mol (17%) off on average, which is over a hundredfold in rate. It orders 49 of 53 clearly different pairs of molecules' rates rightly, but its differences are about as far off as the measured ones are large. Against 19 etch rates of Si, Ge and their compounds, each taken as one site's barrier, it's 27 kJ/mol (30%) off, and orders only 16 of 21 clear pairs rightly, so it doesn't predict selectivities. Its 22 activation energies are 30 kJ/mol (51%) too low on average. No molecule tested an oxidation, fluoride's attack on Si, or any bond of Si or Ge but Si–O, and nothing tested HfO₂, ZrO₂, a low-k film or any III–V compound but AlN. For Si–Si and Si–H bonds, ωB97M-V's barriers are 4 kJ/mol (5%) off on average against five etch rates of silicon, in baths with no oxidant. In our oxidations by peroxides, ωB97M-V is on average 14 kJ/mol (about 12% of the barrier) above CCSD(T) at 100 highest saddles whose O–O is over 1.7 Å, by up to 49, but on average level with it at 292 shorter ones. So a barrier with a long O–O is probably too high, and its choice between two mechanisms with unlike O–O lengths is unreliable. The products' complex is the lowest oxidised form that was found, which may lie further steps beyond the last saddle. In our own tests, three new searches in place of the one, with an earlier and less thorough way of following them up, moved 102 barriers by 4 kJ/mol (6%) on average, 13 of them by over 10, and by at most 26. Converging and vibrating the structures again in a triple-zeta basis on every atom moved 21 smaller cases' barriers by 1.2 kJ/mol (1.4%) on average, and by at most 4. The forces leave out the grid's response. Adding it, on a finer grid, moved 34 structures' free energies by 0.3 kJ/mol on average (0.4% of a typical barrier), and by at most 3.", "separate_reactants": {"about": "The zero of every level is the cluster alone at 1 mol/L, and the etchant together with its waters at 1 mol/L, each in the continuum.", "cluster": {"centre": "Si2", "centre's_charge": 0.28, "centre's_neighbours": [{"atoms": "Si2–H7", "group": "H, which leaves", "length_ang": 1.488, "bond_order": 0.96, "charge": -0.12}, {"atoms": "Si2–Ge1", "group": "GeH₃", "length_ang": 2.391, "bond_order": 1.0, "charge": 0.23, "angle_from_the_leaving_atom": 110}, {"atoms": "Si2–Ge3", "group": "GeH₃", "length_ang": 2.39, "bond_order": 1.0, "charge": 0.23, "angle_from_the_leaving_atom": 110}, {"atoms": "Si2–H8", "group": "H", "length_ang": 1.488, "bond_order": 0.96, "charge": -0.12, "angle_from_the_leaving_atom": 108}], "highest_filled_eV": -9.557, "lowest_empty_eV": 1.316}, "etchant_with_its_waters": {"molecules": "C₂H₄O₃ + 3 H₂O", "highest_filled_eV": -11.032}}, "mechanism": "oxidation in one step", "lowest_path_found": [{"point": "the reactants' complex", "molecules": "C₂H₄O₃ + Ge₂SiH₈ + 3 H₂O", "free_energy_at_25_C_kJ_per_mol": {"ωB97M-V": 23.2, "PBE0-D3(BJ)": 21.8, "r²SCAN-D4": 24.1, "LC-ωPBE-D3(BJ)": 20.9, "ωB97M-V in C-PCM": 37.6}, "energy_without_thermal_terms_by_ωB97M-V_kJ_per_mol": -30.1, "centre": "Si2", "centre's_charge": 0.27, "centre's_neighbours": [{"atoms": "Si2–H4", "group": "H, which leaves", "length_ang": 1.488, "bond_order": 0.96, "charge": -0.11}, {"atoms": "Si2–Ge1", "group": "GeH₃", "length_ang": 2.39, "bond_order": 1.0, "charge": 0.24, "angle_from_the_leaving_atom": 109}, {"atoms": "Si2–Ge3", "group": "GeH₃", "length_ang": 2.389, "bond_order": 1.0, "charge": 0.23, "angle_from_the_leaving_atom": 110}, {"atoms": "Si2–H16", "group": "H", "length_ang": 1.486, "bond_order": 0.96, "charge": -0.12, "angle_from_the_leaving_atom": 108}]}, {"point": "saddle 1", "what": "Between the two ends of its descents, Si2–O5 forms, H4–O5 forms, Si2–H4 breaks, O5–O6 breaks and H27 moves from O5 to O11.", "unstable_mode_per_cm": "595i", "that_mode_mostly_changes": ["H4–O5", "O5–O6"], "free_energy_at_25_C_kJ_per_mol": {"ωB97M-V": 143.0, "PBE0-D3(BJ)": 121.1, "r²SCAN-D4": 86.5, "LC-ωPBE-D3(BJ)": 163.6, "ωB97M-V in C-PCM": 152.7}, "energy_without_thermal_terms_by_ωB97M-V_kJ_per_mol": 98.7, "centre": "Si2", "centre's_charge": 0.6, "centre's_neighbours": [{"atoms": "Si2–H4", "group": "H, which leaves", "length_ang": 1.561, "bond_order": 0.65, "charge": -0.1}, {"atoms": "Si2–Ge1", "group": "GeH₃", "length_ang": 2.473, "bond_order": 0.82, "charge": 0.1, "angle_from_the_leaving_atom": 89}, {"atoms": "Si2–Ge3", "group": "GeH₃", "length_ang": 2.398, "bond_order": 0.95, "charge": 0.17, "angle_from_the_leaving_atom": 123}, {"atoms": "Si2–O5", "group": "O(O)", "length_ang": 1.817, "bond_order": 0.44, "charge": -0.53, "hydrogen_bonds_accepted": 1, "angle_from_the_leaving_atom": 62}, {"atoms": "Si2–H16", "group": "H", "length_ang": 1.491, "bond_order": 0.9, "charge": -0.17, "angle_from_the_leaving_atom": 122}], "other_changing_bonds": [{"atoms": "H4–O5", "length_ang": 1.749, "bond_order": 0.19}, {"atoms": "O5–O6", "length_ang": 1.7, "bond_order": 0.66}, {"atoms": "O5–H27", "length_ang": 1.543, "bond_order": 0.17}, {"atoms": "O11–H27", "length_ang": 1.026, "bond_order": 0.66}]}, {"point": "the products' complex", "molecules": "Ge₂SiH₈O + C₂H₄O₂ + 3 H₂O", "free_energy_at_25_C_kJ_per_mol": {"ωB97M-V": -388.2, "PBE0-D3(BJ)": -385.6, "r²SCAN-D4": -381.7, "LC-ωPBE-D3(BJ)": -390.5, "ωB97M-V in C-PCM": -381.2}, "energy_without_thermal_terms_by_ωB97M-V_kJ_per_mol": -453.1, "centre": "Si2", "centre's_charge": 0.76, "centre's_neighbours": [{"atoms": "Si2–H4", "group": "H(O), which leaves", "length_ang": 2.327, "bond_order": 0, "charge": 0.39}, {"atoms": "Si2–Ge1", "group": "GeH₃", "length_ang": 2.395, "bond_order": 0.95, "charge": 0.18}, {"atoms": "Si2–Ge3", "group": "GeH₃", "length_ang": 2.39, "bond_order": 0.97, "charge": 0.2}, {"atoms": "Si2–O5", "group": "OH", "length_ang": 1.667, "bond_order": 0.75, "charge": -0.89, "hydrogen_bonds_accepted": 1}, {"atoms": "Si2–H16", "group": "H", "length_ang": 1.491, "bond_order": 0.9, "charge": -0.16}]}], "barrier": {"at_25_C_kJ_per_mol": {"ωB97M-V": 143.0, "PBE0-D3(BJ)": 121.1, "r²SCAN-D4": 86.5, "LC-ωPBE-D3(BJ)": 163.6, "ωB97M-V in C-PCM": 152.7}, "range_over_the_methods_kJ_per_mol": 77.1, "that_range_as_percent_of_ωB97M-V's_barrier": 54, "by_ωB97M-V_it_runs": "from the separate reactants to saddle 1", "its_parts_by_ωB97M-V_kJ_per_mol": {"energy_in_a_vacuum": 133.5, "the_continuum": -34.8, "zero_point_energy": -4.8, "thermal_enthalpy": 2.3, "minus_T_times_entropy": 46.8}, "the_same_rise_by_the_structures'_B3LYP-D4_kJ_per_mol": 120.8}, "rates": [{"celsius": 25, "barrier_by_ωB97M-V_kJ_per_mol": 143.0, "log10_of_the_rate_per_second_with_1_mol_per_L_of_etchant": {"ωB97M-V": -12.3, "PBE0-D3(BJ)": -8.4, "r²SCAN-D4": -2.4, "LC-ωPBE-D3(BJ)": -15.9, "ωB97M-V in C-PCM": -14.0}, "log10_of_the_dilute_rate_constant_from_the_separate_reactants_by_ωB97M-V_L_per_mol_s": -12.3}, {"celsius": 80, "barrier_by_ωB97M-V_kJ_per_mol": 152.4, "log10_of_the_rate_per_second_with_1_mol_per_L_of_etchant": {"ωB97M-V": -9.7, "PBE0-D3(BJ)": -6.4, "r²SCAN-D4": -1.3, "LC-ωPBE-D3(BJ)": -12.7, "ωB97M-V in C-PCM": -11.1}}], "rival_saddles": [{"between_the_same_states_as": "saddle 1", "point": "saddle 2", "what": "Between the two ends of its descents, Si2–O5 forms, H4–O5 forms, Si2–H4 breaks, O5–O6 breaks, H20 moves from O5 to O11 and H26 moves from O11 to O6.", "unstable_mode_per_cm": "786i", "that_mode_mostly_changes": ["H4–O5", "Si2–H4"], "free_energy_at_25_C_kJ_per_mol": {"ωB97M-V": 144.4, "PBE0-D3(BJ)": 112.5, "r²SCAN-D4": 77.6, "LC-ωPBE-D3(BJ)": 163.9, "ωB97M-V in C-PCM": 158.4}, "energy_without_thermal_terms_by_ωB97M-V_kJ_per_mol": 98.3, "centre": "Si2", "centre's_charge": 0.33, "centre's_neighbours": [{"atoms": "Si2–H4", "group": "H, which leaves", "length_ang": 1.592, "bond_order": 0.62, "charge": -0.0}, {"atoms": "Si2–Ge1", "group": "GeH₃", "length_ang": 2.389, "bond_order": 1.0, "charge": 0.25, "angle_from_the_leaving_atom": 109}, {"atoms": "Si2–Ge3", "group": "GeH₃", "length_ang": 2.394, "bond_order": 0.99, "charge": 0.25, "angle_from_the_leaving_atom": 105}, {"atoms": "Si2–O5", "group": "OH(O)", "length_ang": 2.89, "bond_order": 0.12, "charge": -0.44, "hydrogen_bonds_accepted": 0, "angle_from_the_leaving_atom": 11}, {"atoms": "Si2–H16", "group": "H", "length_ang": 1.488, "bond_order": 0.96, "charge": -0.1, "angle_from_the_leaving_atom": 103}], "other_changing_bonds": [{"atoms": "H4–O5", "length_ang": 1.36, "bond_order": 0.3}, {"atoms": "O5–O6", "length_ang": 1.773, "bond_order": 0.58}, {"atoms": "O5–H20", "length_ang": 1.021, "bond_order": 0.67}]}], "net_reaction": {"about": "That bond's reaction with the neutral reagent, between separate molecules in the continuum with no explicit water, each at 1 mol/L but for water, which is pure. The path's own products may differ from these, as by taking up water. Against eight measured equilibria, ωB97M-V's net reactions are 28 kJ/mol (109%) too favourable for the four in which HF replaces a borate's OH, and 6 (47%) off on average for the rest.", "smiles": "CC(=O)OO + [GeH3][SiH2][GeH3] >> CC(=O)O + O[SiH]([GeH3])[GeH3]", "free_energy_at_25_C_kJ_per_mol": {"ωB97M-V": -405.0, "PBE0-D3(BJ)": -396.4, "r²SCAN-D4": -392.0, "LC-ωPBE-D3(BJ)": -406.4, "CCSD(T)": -413.6, "ωB97M-V in C-PCM": -400.6}, "energy_without_thermal_terms_by_ωB97M-V_kJ_per_mol": -413.1}, "other_saddles_or_held_points": {"about": "These are the structures' own B3LYP-D4 energies, with no thermal terms, above the reactants' complex. None is on the paths above.", "list": [{"between": ["the reactants' complex", "an adduct"], "is_a_saddle": true, "energy_kJ_per_mol": 70.1, "changing_bonds_ang": ["Si–O 2.01", "O–H 1.55", "O–H 1.02", "O–H 1.25", "O–H 1.17"]}, {"between": ["the products' complex", "an adduct"], "is_a_saddle": true, "energy_kJ_per_mol": 94.9, "changing_bonds_ang": ["Si–H 1.55", "H–O 1.77", "O–O 1.68", "O–H 1.54", "O–H 1.02"]}]}, "starts_in_the_search": 10568, "doubts": ["Some of these results are doubtful; see the notes after them."], "series": ["Si–H, with H or GeH₃ on the centre, in which what changes is the number of GeH₃ groups on the centre", "MH–H with two M′H₃ groups, in which what changes is the elements M and M′", "SiH(GeH₃)₂–H with each etchant"], "structures_ang": {"the separate cluster": ["Ge -1.961 -0.333 0.190", "Si 0.163 0.576 0.803", "Ge 1.845 -0.081 -0.761", "H -2.370 0.162 -1.212", "H -1.897 -1.874 0.157", "H -3.062 0.081 1.189", "H 0.534 0.108 2.167", "H 0.075 2.062 0.844", "H 1.973 -1.617 -0.805", "H 3.225 0.506 -0.394", "H 1.476 0.410 -2.177"], "the reactants' complex": ["Ge 2.938 2.074 -0.135", "Si 1.805 0.370 1.100", "Ge 1.875 -1.712 -0.069", "H 2.453 0.214 2.431", "O -2.984 0.633 0.043", "O -2.481 0.192 1.306", "C -1.946 -1.047 1.265", "C -1.518 -1.483 2.632", "O -1.850 -1.707 0.250", "O -1.807 -1.102 -2.477", "O -0.010 0.949 -2.633", "O -1.228 2.407 -0.716", "H 2.692 3.470 0.478", "H 4.459 1.811 -0.131", "H 2.466 2.104 -1.601", "H 0.395 0.777 1.329", "H 1.188 -2.839 0.728", "H 1.182 -1.590 -1.440", "H 3.342 -2.125 -0.313", "H -1.477 -1.937 -2.841", "H -1.529 -0.656 3.352", "H -2.210 -2.272 2.968", "H -0.512 -1.919 2.559", "H -2.294 1.334 -0.220", "H -1.896 -1.265 -1.512", "H -0.608 0.160 -2.612", "H 0.852 0.621 -2.335", "H -0.696 1.918 -1.401", "H -0.602 2.620 -0.007"], "saddle 1": ["Ge -3.712 -1.658 -2.030", "Si -1.661 -0.512 -1.256", "Ge -0.055 -1.743 -2.542", "H -2.038 -0.875 0.214", "O -0.548 0.031 0.074", "O 0.817 0.969 -0.304", "C 1.938 0.386 0.024", "C 3.151 1.164 -0.434", "O 2.036 -0.691 0.617", "O 1.084 -0.832 3.207", "O -0.666 0.886 2.478", "O 0.641 3.108 2.318", "H -3.952 -1.558 -3.566", "H -3.735 -3.181 -1.715", "H -5.013 -1.102 -1.380", "H -1.961 0.830 -1.832", "H -0.548 -1.961 -3.993", "H 0.166 -3.148 -1.935", "H 1.335 -1.069 -2.628", "H 0.087 3.904 2.357", "H 3.930 1.107 0.339", "H 2.911 2.209 -0.666", "H 3.531 0.675 -1.347", "H -0.008 0.210 2.888", "H 1.454 -0.934 2.299", "H -0.183 1.786 2.445", "H -0.746 0.574 1.504", "H 1.035 3.120 1.429", "H 0.708 -1.697 3.434"], "the products' complex": ["Ge -1.611 -0.776 -1.528", "Si -2.386 0.843 0.058", "Ge -2.463 3.012 -0.942", "H -0.953 0.150 1.755", "O -1.369 0.973 1.373", "O 1.173 -2.453 0.357", "C 1.935 -1.968 -0.481", "C 2.247 -2.639 -1.786", "O 2.564 -0.823 -0.307", "O -0.066 -1.125 2.370", "O 2.222 0.426 1.943", "O 0.785 2.686 1.283", "H -0.170 -0.462 -1.974", "H -1.644 -2.214 -0.972", "H -2.516 -0.735 -2.780", "H -3.753 0.453 0.509", "H -3.468 3.029 -2.113", "H -1.075 3.398 -1.496", "H -2.889 4.093 0.075", "H -0.041 2.146 1.298", "H 2.154 -1.918 -2.611", "H 3.292 -2.987 -1.765", "H 1.579 -3.494 -1.948", "H -0.479 -1.743 2.991", "H 0.353 -1.674 1.660", "H 2.380 -0.381 0.597", "H 1.495 -0.059 2.383", "H 1.813 1.293 1.698", "H 0.888 2.951 0.356"], "saddle 2": ["Ge -0.203 2.046 2.984", "Si -0.676 -0.222 2.398", "Ge -2.975 -0.673 1.904", "H 0.113 -0.588 1.065", "O 1.192 -0.689 0.244", "O 2.515 -0.899 -0.918", "C 2.107 -1.403 -2.047", "C 3.245 -1.681 -3.009", "O 0.936 -1.650 -2.346", "O -1.604 1.738 -0.933", "O 1.031 1.858 -0.352", "O -1.616 -0.899 -1.643", "H 1.314 2.302 3.000", "H -0.774 2.309 4.392", "H -0.880 2.996 1.983", "H -0.117 -1.179 3.390", "H -3.101 -1.955 1.059", "H -3.576 0.510 1.125", "H -3.747 -0.856 3.226", "H 1.169 0.309 0.030", "H 3.019 -1.183 -3.964", "H 3.279 -2.767 -3.186", "H 4.214 -1.339 -2.625", "H -1.668 0.774 -1.153", "H -2.138 1.848 -0.132", "H 1.505 2.041 -1.177", "H 0.065 1.908 -0.586", "H -1.952 -1.491 -0.952", "H -0.676 -1.166 -1.773"]}, "notes_on_the_results": {"doubts": ["By PBE0-D3(BJ) and r²SCAN-D4, saddle 2 is lower than saddle 1, so their own lowest path would cross that one."]}, "run_times": ["search by a learned potential (OrbMol-v2) plus a model of solvation, 2 runs (29 atoms): 469 to 704 s each on 32 vCPUs (AMD EPYC).", "convergence of saddles, with the descents to their ends, by B3LYP-D4 in C-PCM water, in PySCF, 4 runs (29 atoms): 1,098 to 1,268 s each on 16 vCPUs (AMD EPYC).", "relaxation of the lowest candidates by B3LYP-D4 in C-PCM water, in PySCF, 2 runs (29 atoms): 453 to 924 s each on 16 vCPUs (AMD EPYC).", "vibrations by B3LYP-D4 in C-PCM water, in PySCF, 4 runs (29 atoms): 679 to 834 s each on 32 vCPUs (AMD EPYC, Intel Xeon).", "def2-TZVPD single points in PySCF, in four functionals in SMD water, and in ωB97M-V also in C-PCM and a vacuum, 5 runs (29 atoms): 613 to 1,152 s each on 8 vCPUs (AMD EPYC).", "search by a learned potential (OrbMol-v2) plus a model of solvation, 4 runs (11 to 18 atoms): 15 to 634 s each on 16 vCPUs (AMD EPYC, Intel Xeon).", "relaxation of the lowest candidates by B3LYP-D4 in C-PCM water, in PySCF, 5 runs (8 to 18 atoms): 30 to 246 s each on 4 vCPUs (AMD EPYC).", "vibrations by B3LYP-D4 in C-PCM water, in PySCF, 4 runs (8 to 12 atoms): 50 to 295 s each on 4 vCPUs (AMD EPYC).", "vibrations by B3LYP-D4 in C-PCM water, in PySCF (18 atoms): 214 s on 16 vCPUs (AMD EPYC).", "search by a learned potential (OrbMol-v2) plus a model of solvation, 2 runs (8 to 9 atoms): 22 to 279 s each on 4 vCPUs (AMD EPYC).", "def2-TZVPD single points in PySCF, in four functionals in SMD water, and in ωB97M-V also in C-PCM and a vacuum, 5 runs (8 to 18 atoms): 44 to 325 s each on 4 vCPUs (AMD EPYC, Intel Xeon)."]}